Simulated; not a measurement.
{"formula": "FrLiCdTe2", "space_group": "I-4m2", "property": "orbital make-up of the electronic states", "method": {"name": "r²SCAN+rVV10, with Löwdin's projections of the states", "program": "our DFT code", "known_error": "In our tests on 61 crystals, our DFT code and VASP agreed within 0.05 eV on a centre and 1 point on a share nine times in ten, but another choice of orbitals often changes a share by 10 to 60% of itself, and typically moves a centre by 0.1 eV, or by 0.3 for an early metal's d and 0.7 for a metal's p."}, "notes": ["Our DFT code projects the states on free atoms' orbitals, made orthogonal by Löwdin's method, and our own script averages over energy, so counts and shares are approximate.", "A shell's centre is the mean energy of the middle 80% of its filled states, over all its element's atoms, and its marks are the means around their 10% and 90% points. Its count includes its share of the bonds, so a formally empty shell has one too.", "In our tests against measurement (in arXiv:1505.05245 and arXiv:2007.11150), r²SCAN put the d states of Zn and Cd 1.6 to 3.2 eV too high.", "Energies are from the valence-band top, and states are counted down to −17 eV. A shell may have gaps between its marks, so its centre is a mean and needn't be a level. Weight in a distant band can pull a mark far out, and the centre too.", "The shares of the highest filled and the lowest empty state are means over any states that are degenerate with them. Those within 0.3 eV can differ, since a flatter band nearby can outweigh that state.", "These states are calculated without spin–orbit coupling, which would split Te 5p.", "The remaining notes are on the crystal's structure and ground state.", "Nearly all the compounds of Fr from which the hull is built are copies of like elements' compounds, so a missing competing phase is likelier than usual.", "The gap in r²SCAN+rVV10 is typically 20 to 30% too narrow, by our tests.", "With spin–orbit coupling a gap in r²SCAN+rVV10 is usually too narrow, so it needn't be nearer the real one than the gap without."], "caution": "Some of these results are doubtful; see the notes after them.", "values": {"filled_shells": {"Cd 4d": {"electrons_per_atom": 10.0, "centre_eV": -8.15, "lower_mark_eV": -8.5, "upper_mark_eV": -7.9}, "Te 5s": {"electrons_per_atom": 1.8, "centre_eV": -10.15, "lower_mark_eV": -10.5, "upper_mark_eV": -7.3}, "Te 5p": {"electrons_per_atom": 5.2, "centre_eV": -1.37, "lower_mark_eV": -3.3, "upper_mark_eV": -0.4}}, "shares_within_0.3_eV_of_the_valence_band_top_percent": {"Te 5p": 96, "Cd 4d": 2, "the rest": 2}, "shares_within_0.3_eV_of_the_conduction_band_bottom_percent": {"Te 5s": 19, "Te 5p": 17, "the rest": 64}, "shares_of_the_highest_filled_state_percent": {"Te 5p": 96, "Cd 4d": 2, "the rest": 2}, "shares_of_the_lowest_empty_state_percent": {"Te 5s": 22, "Te 5p": 11, "the rest": 67}}, "structure": {"cell": {"a": 4.649, "c": 15.787}, "sites": [["Fr", "2a", 0, 0, 0], ["Li", "2c", 0, 0.5, 0.25], ["Cd", "2d", 0, 0.5, 0.75], ["Te", "4e", 0, 0, 0.3551]], "relaxed_in": "r²SCAN+rVV10", "starting_structure": "a guess, made by putting other elements into another crystal's structure, with its cell estimated from like compounds, by learned potentials and a fit to DFT's volumes"}, "ground_state": {"method": "r²SCAN+rVV10", "program": "our DFT code", "energy_above_hull_meV_per_atom": 0, "magnetic_order": "none"}, "notes_on_the_results": {"notes": ["The rest of the states lies in shells that aren't named, such as most elements' outer s, or in no orbital, as between the atoms. At the conduction-band bottom it is so large that the named shells are a poor description. Most metals' empty p shells aren't projected on, so their neighbours' counts and shares take in part of that weight."]}, "run_times": {"this_property": ["Our DFT code, r²SCAN+rVV10 single point with density of states (5 atoms, 6×6×6 k-mesh, 13×13×13 k-mesh for the density of states): 26 s on 16 vCPUs (Intel Xeon)."]}}